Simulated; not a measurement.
{"formula": "InSb", "space_group": "F-43m", "property": "a structure, formation energy and energy above competing phases from up to four learned potentials", "method": {"name": "a look by learned potentials, starting from the crystal as relaxed in r²SCAN+rVV10", "program": "UPET 0.3.1; MACE 0.3.16; ASE 3.30", "run_in": "the learned potential PET-MAD", "as_run": ["Learned potentials relaxed the crystal again, with its symmetry kept, so the structure and all values here come from their relaxations and not from DFT's. They give no moments and no gap. This is PET-MAD's structure."], "in_general": "Up to four learned potentials, and not DFT, relax the crystal, its elements and its likeliest competing phases: PET-MAD 1.6 and PET-OMATPES, which learned r²SCAN, and PET-OMat and MACE-MPA-0, which learned PBE. The first that suits it gives the values. None has dispersion or tells magnetic orders apart. For nine in ten dense, nonmagnetic crystals, volume was within 1% of r²SCAN's, and energy above competing phases within 25 meV per atom. ASE relaxes each structure, and our own scripts compare their energies. A gas is taken as a solid, with a fixed correction to r²SCAN's gas in the potentials that learned that functional."}, "notes": ["potential | learned from | space group | volume (Å³ per atom) | formation energy (eV per atom) | height above the lowest mixture (meV per atom) | height above the formula's lowest other listed structure (meV per atom)", "Fixed settings of the potentials' relaxations of a crystal and its competing phases, unless a run says otherwise: BFGS moves the atoms and the cell together, in steps of up to 0.15 Å, until the forces are under 0.003 eV/Å or ten energies in a row lie within 0.04 meV per atom. It stops after 300 steps, or fewer in a cell of over 20 atoms, and has then settled only if its energy moved by under 2 meV per atom in the last fifth of those steps."], "values": {"volume_in_a_learned_potential_at_its_own_relaxed_structure_in_Å³_per_atom": 34.97, "formation_energy_in_a_learned_potential_at_its_own_relaxed_structures_in_eV_per_atom": -0.239, "energy_above_competing_phases_in_a_learned_potential_at_its_own_relaxed_structures_in_meV_per_atom": -224}, "structure": {"cell": {"a": 6.522}, "sites": [["In", "4a", 0, 0, 0], ["Sb", "4c", 0.25, 0.25, 0.25]], "relaxed_in": "r²SCAN+rVV10", "starting_structure": "a measured one from the Crystallography Open Database"}, "notes_on_the_results": {"notes": ["Learned potentials relaxed the crystal again, with its symmetry kept, so the structure and all values here come from their relaxations and not from DFT's. They give no moments and no gap. This is PET-MAD's structure.", "Relaxed InSb: space group F-43m, 2 atoms in the primitive cell, 34.97 Å³ per atom, 5.62 g/cm³", "{\"group\": \"F-43m\", \"cell\": {\"a\": 6.54}, \"sites\": [[\"In\", \"4a\", 0, 0, 0], [\"Sb\", \"4c\", 0.25, 0.25, 0.25]]}", "Neighbours: In has 4 Sb at 2.83 Å [tetrahedron]. Sb has 4 In at 2.83 Å [tetrahedron].", "PET-MAD | r²SCAN | F-43m | 34.97 | −0.239 | −224 | −11", "PET-OMATPES | r²SCAN | F-43m | 35.18 | −0.258 | −238 | −1", "PET-OMat | PBE | F-43m | 36.49 | −0.113 | −98 | 0", "MACE-MPA-0 | PBE | F-43m | 36.12 | −0.117 | −117 | 5", "Each potential's energies are on its own scale. It relaxed the elements too, and the listed phases that were likeliest to compete: 6 compounds of other formulas and one other structure of this formula. In PET-MAD the energy above these competing phases is −224 meV per atom, which is the height above the mixture.", "In PET-MAD and PET-OMATPES, the lowest mixture is 67% InSb₃ (structure by analogy, space group R-3m) and 33% elemental In (space group I4/mmm), by atoms. In PET-OMat, it is 75% In₂Sb (from the Materials Project, space group P6_3/mmc) and 25% elemental Sb (space group R-3m), by atoms. In MACE-MPA-0, it is 50% elemental In (space group Fm-3m, relaxed from I4/mmm) and 50% elemental Sb (space group R-3m), by atoms. In each potential, the formula's lowest other listed structure is InSb (from the Materials Project, space group P6_3mc).", "Relaxing the crystal took 2 steps in PET-MAD, 2 steps in PET-OMATPES (from PET-MAD's result), 4 steps in PET-OMat and 3 steps in MACE-MPA-0."]}, "run_times": {"this_calculation": ["The learned potentials MACE-MPA-0, PET-MAD, PET-OMat and PET-OMATPES, relaxation in each, 12 runs: from 12 s (2 atoms) to 37 s (16 atoms) on 4 vCPUs, summing to 5.5 min."]}}